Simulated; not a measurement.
{"formula": "YZrB4", "space_group": "P6/mmm", "property": "Bader charges", "method": {"name": "r²SCAN, with Bader's analysis of the density", "program": "our DFT code", "known_error": "In our tests on over 100 crystals, our DFT code's and VASP's mean charges of an element differed by 0.01 e in the median, and by about 0.3 e at most, in perchlorates, where our DFT code's match a calculation with all the electrons."}, "notes": ["A Bader charge is not an oxidation state: in a salt it's usually smaller, and in an alloy it also counts how the atoms share the space.", "Our own script averages the atoms' charges, and gives any maximum of the density on a bond between two like atoms of a non-metal or metalloid to those atoms.", "Electrons between the atoms, as in an electride, count as an atom's unless the density has a maximum there."], "values": {"mean_charges_e": {"Y": 1.53, "Zr": 1.73, "B": -0.82}, "mean_basin_volumes_Å3": {"Y": 13.5, "Zr": 11.8, "B": 10.4}}, "structure": {"cell": {"a": 3.22, "c": 7.444}, "sites": [["Y", "1a", 0, 0, 0], ["Zr", "1b", 0, 0, 0.5], ["B", "4h", "1/3", "2/3", 0.2649]], "relaxed_in": "r²SCAN", "starting_structure": "a calculated one, made by putting other elements into a structure from the Materials Project or the Crystallography Open Database and relaxing it with the learned potential PET-OMat"}, "ground_state": {"method": "r²SCAN", "program": "our DFT code", "energy_above_hull_meV_per_atom": 0, "magnetic_order": "none"}, "run_times": {"this_property": ["Our DFT code, r²SCAN single point with Bader charges (6 atoms, 1,575 k-points): 9 s on 4 vCPUs (AMD EPYC)."]}}